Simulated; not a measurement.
{"fragment": "AlCl2", "formula": "AlCl2", "face": "η₂-CuAl(001)", "about": "Part of a network of reactions for the thermal atomic layer deposition of CuAl on itself. The slab was cut from the crystal at rev-vdW-DF2's lattice (a = 12.064, b = 4.085, c = 6.914 Å), and is 11.3 Å thick, with its lowest 70% of atoms held and Al and Cu outermost. That cell is monoclinic, with β = 124.9°. In rev-vdW-DF2 it had the lowest surface energy of 43 endings of 6 low-index faces that aren't polar, each in its smallest cell, at chemical potentials midway between those of the film's equilibria with its two neighbouring solids. In rev-vdW-DF2's tests of this slab with Cl, CO and an adatom, a finer k-mesh than the energies' moved an energy of adsorption by up to 0.02 eV (1.6%), a wider cell (where the site was the same) by 0.01 eV (1.1%), and more held layers by 0.05 eV (3.6%), where the percentages are of those energies' mean size. The film is taken to be this form of the crystal, though it may grow in another, or be amorphous.", "method": "Plane-wave PAW DFT. rev-vdW-DF2 made the structures and vibrations, from starts that learned potentials proposed, and r²SCAN+rVV10, optB88-vdW and RPBE are single points on those structures. optB88-vdW is close kin to rev-vdW-DF2, so their agreement shows little, and RPBE has no dispersion, so it binds large fragments too weakly. A star marks what is adsorbed. Each fragment is alone in its cell on a clean face, where a film that grows is crowded and rough. Energies are electronic, with no zero-point energy unless they say so. The slab is Al60Cu55, with its lowest 80 atoms held, in a cell of 1.23 nm² by 27.5 Å, with a dipole correction. Its k-mesh is 2×2 shifted for structures and 3×3 shifted for energies, which are extrapolated from a Gaussian smearing of 0.2 eV. Each energy had a search for lower electronic states. rev-vdW-DF2's also tested for a magnet, and the other methods have spin only where it found one. Free molecules and solids were relaxed in rev-vdW-DF2 too, in cells and meshes of their own, and each method has one cutoff for them and the slab. Atoms count as bonded within 1.22 times the sum of their covalent radii plus 0.1 Å, and hollows of different stacking aren't told apart. Wavenumbers are with the slab held still, so by the reduced mass the stretch of a bond to one of its atoms is too low, by up to about half where that atom is much the lighter.", "search": "The learned potential PET-MAD relaxed 112 starts, which were made by docking it at random sites. It then tried 64 changes to the lowest. Another learned potential relaxed 144 more starts. DFT relaxed 5 of the proposed structures.", "known_errors": ["Against 9 binding energies of H, O and small molecules on Ru, Rh and Ir, derived from measurements, the mean absolute error was 0.33 eV (29% of the mean size) in rev-vdW-DF2, 0.49 (43%) in r²SCAN+rVV10, 0.33 (29%) in optB88-vdW and 0.29 (25%) in RPBE. In rev-vdW-DF2, all of them were too strong. RPBE's error is mostly that of NH₃ and two alkanes, which it binds too weakly or not at all. In rev-vdW-DF2, 7 differences between them of over 0.2 eV (0.61 on average) were 25% off, and 100% had the right sign. So rev-vdW-DF2 missed our pass mark (0.2 eV and 25%, with differences under 50% off and 85% right in sign). Trends between faces are barely tested. No measured case had a halogen, a precursor or a large ligand, or was on Mo or a compound.", "In all 26 whole reactions that were checked against tabulated enthalpies (of metal halides, carbonyls and RuO₄), all four methods put the way from the gaseous precursor to the film too far uphill, by a mean 1.6 to 1.9 eV a molecule (47% to 57% of the mean size). Their spread doesn't show this error, and how it's shared among the steps is unknown.", "A random 75 early fragments were searched again, about three times as hard and from another seed. In rev-vdW-DF2 that found a state over 0.1 eV lower (3% of a mean formation energy) in 6 of them, by at most 0.8 eV. The larger ones among them had had about 50 to 65 starts on PET-MAD, where later ones have 112."], "first_starts_that_became_something_else_on_PET-MAD": {"AlCl* + Cl*": 1}, "formation_energy_eV": {"reaction": "Al(solid) + 2 HCl(g) → AlCl2* + H2(g)", "rev-vdW-DF2": -3.29, "r²SCAN+rVV10": -3.4, "optB88-vdW": -3.54, "RPBE": -2.53, "range": "1.01 eV, 32% of their mean size (0.25 eV without RPBE)", "signs": "agree"}, "in_rev-vdW-DF2": {"bonded": "Al to 3 Al and 2 Cu; Cl to 1 Al (×2)", "bonds_to_the_slab_Å": {"Al1–Al(s)": [2.48, 2.85, 2.85], "Al1–Cu(s)": [2.61, 2.98], "Cl2–Al(s)": [2.5], "Cl3–Al(s)": [2.5]}, "own_bonds_Å": {"Al1–Cl2": 2.25, "Al1–Cl3": 2.25}, "bader_charge_e": -0.77, "bader_charges_e": {"Al1": 0.98, "Cl2": -0.87, "Cl3": -0.87}, "work_function_eV": {"clean": 4.09, "with_it": 4.3}, "d_band_centre_of_the_bonded_atoms_when_clean_eV": -3.68, "largest_move_of_a_slab_atom_Å": 0.22, "wavenumbers_cm-1": "66 85 111 127 127 156 197 380 408", "poses_and_their_eV_above_it_on_the_structures_mesh": [["Al to 3 Al and 2 Cu; Cl to 1 Al (×2)", 0.0], ["Al to 2 Al and 1 Cu; Cl to 1 Al", 0.04], ["Al to 3 Al and 1 Cu; Cl to 1 Al (×2)", 0.14], ["Al to 1 Al and 1 Cu; Cl to 1 Al", 0.3], ["Al to 2 Al and 1 Cu; Cl to 1 Al", 0.32]], "structure_Å": "Al1 0.00 0.00 1.43; Cl2 1.98 -0.37 2.43; Cl3 -1.28 1.56 2.43; Cu(s) 0.20 0.33 -1.15; Al(s) -1.21 2.14 0.00; Al(s) 2.46 -0.03 0.00; Cu(s) 1.32 2.23 -0.06; Al(s) -1.09 -1.84 0.18"}, "run_times": ["a search for a fragment's poses with the learned potential PET-MAD (118 atoms): 397 s on 16 vCPUs (AMD EPYC).", "relaxations with a learned potential, and not DFT (118 atoms): 24 s on one shared H100.", "rev-vdW-DF2 relaxation of a slab, 6 runs (115 to 118 atoms): 81 to 328 s each on 16 vCPUs (AMD EPYC, Intel Xeon).", "rev-vdW-DF2 single point on a slab, with a search for lower electronic states, 4 runs (115 to 118 atoms): 61 to 776 s each on 16 vCPUs (AMD EPYC, Intel Xeon).", "r²SCAN+rVV10 single point on a slab, with a search for lower electronic states, 2 runs (115 to 118 atoms): 171 to 196 s each on 16 vCPUs (AMD EPYC).", "optB88-vdW single point on a slab, with a search for lower electronic states, 2 runs (115 to 118 atoms): 59 to 266 s each on 16 vCPUs (AMD EPYC, Intel Xeon).", "RPBE single point on a slab, with a search for lower electronic states, 2 runs (115 to 118 atoms): 43 to 66 s each on 16 vCPUs (AMD EPYC).", "rev-vdW-DF2 force constants of an adsorbate by finite differences in the DFT code (118 atoms): 713 s on 16 vCPUs (Intel Xeon)."]}